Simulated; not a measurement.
{"material": "amorphous Hf₀.₇Ta₀.₃O₂.₁₅ on 4H-SiC", "family": "amorphous insulators on GaN and silicon carbide", "design": {"channel": "4H-SiC", "host": "Hf", "guest": "Ta", "share": 0.3, "nitrogen": 0}, "what": "one periodic stack of amorphous Hf₀.₇Ta₀.₃O₂.₁₅ and 4H-SiC(0001), with two interfaces", "formula": "Hf19Ta8C120H24O70Si120", "method": "Quenched from the melt with the learned potential PET-MAD, and partly relaxed in r²SCAN with the channel's inner planes held. The barriers use this stack's line-up, HSE06 edges for the channel, and dielectric-dependent PBE0 edges for the vibrating glass. The channel is two mirrored halves, whose backs are capped with hydrogen and face each other across a gap.", "check_against_measurements": {"summary": "Barriers for holes were compared with 18 photoemission values from three groups, mostly of simple oxides on GaN. A change of insulator within one group's values was 0.63 eV off, against 1.03 eV for predicting no change, but among the metal oxides alone it was hardly better than predicting no change. Barriers for electrons failed the same check (1.6 eV off, no better than no change), and oxynitrides, the interface's own dipole and the other properties are unchecked.", "properties": {"barrier for holes": {"bar": "missed, with an error in a change of 0.63 eV, where 0.5 was allowed and predicting no change gives 1.03", "least_change_taken_as_resolved": "0.65 eV"}}, "failed": {"barrier for electrons": "an error in a change of 1.63 eV, against a bar of 0.50 and 1.60 for predicting no change"}}, "known_limit": "Against 12 measured cases on GaN and SiC, ten of this method's conduction edges were within about 0.8 eV, as often high as low. MgO's was about 3 eV too low, and that of an oxide of Al and Ti 1.5 eV too high. So a change in the barrier for electrons between insulators was no better than predicting none.", "caveats": ["By our own rule, a cell is partly crystallised if its cations' strongest Bragg peak is over half a perfect crystal's. Glassy ones have 0.15 to 0.4 of it, and some lie between.", "The hybrid's gaps of these glasses can miss those of real films by about 2 eV either way. Silica's is 9.9 eV against a measured 8.9 (Afanas'ev and Stesmans, 2000), and MgO's barriers on GaN are 2.3 eV for holes and 0.1 for electrons, against a measured 1.2 and 2.8 (Supardan and colleagues, 2019)."], "against_photoemission": "This very pair wasn't compared. In the check's HfO₂ on 4H-SiC, the insulator's conduction edge over the channel's valence edge is 0.23 eV above one group's measured value, and the barrier for holes is 0.57 eV above one group's measured value. This design may miss by another amount.", "quench_ps": 13.8, "partly_crystallised": false, "strongest_bragg_peak_of_the_cations": 0.264, "barriers_ev": {"electrons": 0.435, "holes": 2.181}, "r2scan_gap_at_one_k_point_ev": 2.669, "largest_force_left_ev_angstrom": 0.656, "structure_from_learned_potential": {"lattice_angstrom": [[9.228, 5.328, 0.0], [-9.228, 5.328, 0.0], [0.0, 0.0, 43.586]], "sites_fractional": [["Si", 1.0, 0.501, 0.6278], ["Si", 0.1662, 0.833, 0.63], ["Si", 0.0078, 0.0055, 0.6296], ["Si", 0.1699, 0.337, 0.6294], ["Si", 0.3326, 0.6705, 0.6301], ["Si", 0.3387, 0.1746, 0.6288], ["Si", 0.5064, 0.5086, 0.6287], ["Si", 0.6696, 0.8404, 0.6278], ["Si", 0.5027, 0.0026, 0.6307], ["Si", 0.6717, 0.3351, 0.6273], ["Si", 0.8367, 0.675, 0.6301], ["Si", 0.8387, 0.1714, 0.6284], ["C", 0.1669, 0.6689, 0.6143], ["C", 0.3345, 0.0029, 0.6164], ["C", 0.171, 0.171, 0.6144], ["C", 0.3369, 0.5047, 0.6155], ["C", 0.4998, 0.8362, 0.6148], ["C", 0.5051, 0.3392, 0.6145], ["C", 0.6709, 0.6726, 0.6142], ["C", 0.8402, 0.0049, 0.6148], ["C", 0.6687, 0.1672, 0.6142], ["C", 0.8351, 0.5057, 0.6147], ["C", 0.0033, 0.8375, 0.6149], ["C", 0.0045, 0.3375, 0.6138], ["Si", 0.1667, 0.6672, 0.5711], ["Si", 0.3333, 0.0002, 0.5719], ["Si", 0.167, 0.1671, 0.5711], ["Si", 0.3338, 0.501, 0.5715], ["Si", 0.4994, 0.8338, 0.5714], ["Si", 0.5006, 0.3343, 0.571], ["Si", 0.6674, 0.6675, 0.571], ["Si", 0.8349, 0.0009, 0.5712], ["Si", 0.6666, 0.1661, 0.571], ["Si", 0.8336, 0.5014, 0.5711], ["Si", 0.0005, 0.834, 0.5714], ["Si", 0.0009, 0.334, 0.5709], ["C", 0.1667, 0.5, 0.5567], ["C", 0.3333, 0.8333, 0.5567], ["C", 0.1667, 1.0, 0.5567], ["C", 0.3333, 0.3333, 0.5567], ["C", 0.5, 0.6667, 0.5567], ["C", 0.5, 0.1667, 0.5567], ["C", 0.6667, 0.5, 0.5567], ["C", 0.8333, 0.8333, 0.5567], ["C", 0.6667, 1.0, 0.5567], ["C", 0.8333, 0.3333, 0.5567], ["C", 0.0, 0.6667, 0.5567], ["C", 0.0, 0.1667, 0.5567], ["Si", 0.1667, 0.5, 0.5132], ["Si", 0.3333, 0.8333, 0.5132], ["Si", 0.1667, 1.0, 0.5132], ["Si", 0.3333, 0.3333, 0.5132], ["Si", 0.5, 0.6667, 0.5132], ["Si", 0.5, 0.1667, 0.5132], ["Si", 0.6667, 0.5, 0.5132], ["Si", 0.8333, 0.8333, 0.5132], ["Si", 0.6667, 1.0, 0.5132], ["Si", 0.8333, 0.3333, 0.5132], ["Si", 0.0, 0.6667, 0.5132], ["Si", 0.0, 0.1667, 0.5132], ["C", 0.1667, 0.6667, 0.4987], ["C", 0.3333, 0.0, 0.4987], ["C", 0.1667, 0.1667, 0.4987], ["C", 0.3333, 0.5, 0.4987], ["C", 0.5, 0.8333, 0.4987], ["C", 0.5, 0.3333, 0.4987], ["C", 0.6667, 0.6667, 0.4987], ["C", 0.8333, 0.0, 0.4987], ["C", 0.6667, 0.1667, 0.4987], ["C", 0.8333, 0.5, 0.4987], ["C", 0.0, 0.8333, 0.4987], ["C", 0.0, 0.3333, 0.4987], ["Si", 0.1667, 0.6667, 0.4554], ["Si", 0.3333, 0.0, 0.4554], ["Si", 0.1667, 0.1667, 0.4554], ["Si", 0.3333, 0.5, 0.4554], ["Si", 0.5, 0.8333, 0.4554], ["Si", 0.5, 0.3333, 0.4554], ["Si", 0.6667, 0.6667, 0.4554], ["Si", 0.8333, 0.0, 0.4554], ["Si", 0.6667, 0.1667, 0.4554], ["Si", 0.8333, 0.5, 0.4554], ["Si", 0.0, 0.8333, 0.4554], ["Si", 0.0, 0.3333, 0.4554], ["C", 1.0, 0.5, 0.4411], ["C", 0.1667, 0.8333, 0.4411], ["C", 0.0, 0.0, 0.4411], ["C", 0.1667, 0.3333, 0.4411], ["C", 0.3333, 0.6667, 0.4411], ["C", 0.3333, 0.1667, 0.4411], ["C", 0.5, 0.5, 0.4411], ["C", 0.6667, 0.8333, 0.4411], ["C", 0.5, 1.0, 0.4411], ["C", 0.6667, 0.3333, 0.4411], ["C", 0.8333, 0.6667, 0.4411], ["C", 0.8333, 0.1667, 0.4411], ["Si", 1.0, 0.5, 0.3977], ["Si", 0.1667, 0.8333, 0.3977], ["Si", 0.0, 0.0, 0.3977], ["Si", 0.1667, 0.3333, 0.3977], ["Si", 0.3333, 0.6667, 0.3977], ["Si", 0.3333, 0.1667, 0.3977], ["Si", 0.5, 0.5, 0.3977], ["Si", 0.6667, 0.8333, 0.3977], ["Si", 0.5, 1.0, 0.3977], ["Si", 0.6667, 0.3333, 0.3977], ["Si", 0.8333, 0.6667, 0.3977], ["Si", 0.8333, 0.1667, 0.3977], ["C", 0.1667, 0.6667, 0.3832], ["C", 0.3333, 0.0, 0.3832], ["C", 0.1667, 0.1667, 0.3832], ["C", 0.3333, 0.5, 0.3832], ["C", 0.5, 0.8333, 0.3832], ["C", 0.5, 0.3333, 0.3832], ["C", 0.6667, 0.6667, 0.3832], ["C", 0.8333, 0.0, 0.3832], ["C", 0.6667, 0.1667, 0.3832], ["C", 0.8333, 0.5, 0.3832], ["C", 0.0, 0.8333, 0.3832], ["C", 0.0, 0.3333, 0.3832], ["H", 0.1667, 0.6667, 0.3586], ["H", 0.3333, 0.0, 0.3586], ["H", 0.1667, 0.1667, 0.3586], ["H", 0.3333, 0.5, 0.3586], ["H", 0.5, 0.8333, 0.3586], ["H", 0.5, 0.3333, 0.3586], ["H", 0.6667, 0.6667, 0.3586], ["H", 0.8333, 0.0, 0.3586], ["H", 0.6667, 0.1667, 0.3586], ["H", 0.8333, 0.5, 0.3586], ["H", 0.0, 0.8333, 0.3586], ["H", 0.0, 0.3333, 0.3586], ["Si", 0.9974, 0.501, 0.9991], ["Si", 0.1638, 0.8323, 0.9983], ["Si", 0.9995, 0.0023, 0.9996], ["Si", 0.1664, 0.3356, 0.0006], ["Si", 0.333, 0.6657, 0.0014], ["Si", 0.3319, 0.1673, 0.9996], ["Si", 0.5011, 0.4984, 1.0], ["Si", 0.6642, 0.8324, 0.0003], ["Si", 0.498, 0.9977, 0.9999], ["Si", 0.6635, 0.3283, 0.9999], ["Si", 0.8318, 0.6649, 0.0003], ["Si", 0.8314, 0.1655, 0.0], ["C", 0.1648, 0.6667, 0.0138], ["C", 0.3313, 0.9992, 0.0131], ["C", 0.167, 0.1678, 0.0146], ["C", 0.3346, 0.4999, 0.0147], ["C", 0.4989, 0.8338, 0.0151], ["C", 0.4987, 0.3309, 0.0144], ["C", 0.6661, 0.6665, 0.0142], ["C", 0.8318, 0.9992, 0.0141], ["C", 0.664, 0.1637, 0.0146], ["C", 0.8299, 0.4969, 0.0143], ["C", 0.999, 0.8335, 0.0137], ["C", 0.9981, 0.3343, 0.0138], ["Si", 0.166, 0.6668, 0.0574], ["Si", 0.3328, 0.9998, 0.0572], ["Si", 0.167, 0.1668, 0.0577], ["Si", 0.3337, 0.4998, 0.0579], ["Si", 0.5001, 0.8339, 0.058], ["Si", 0.4996, 0.3327, 0.0577], ["Si", 0.6666, 0.6667, 0.0576], ["Si", 0.8331, 0.9998, 0.0575], ["Si", 0.6661, 0.1661, 0.0577], ["Si", 0.8326, 0.4991, 0.0576], ["Si", 0.0001, 0.8335, 0.0573], ["Si", 0.9995, 0.3337, 0.0574], ["C", 0.1667, 0.5, 0.0721], ["C", 0.3333, 0.8333, 0.0721], ["C", 0.1667, 1.0, 0.0721], ["C", 0.3333, 0.3333, 0.0721], ["C", 0.5, 0.6667, 0.0721], ["C", 0.5, 0.1667, 0.0721], ["C", 0.6667, 0.5, 0.0721], ["C", 0.8333, 0.8333, 0.0721], ["C", 0.6667, 1.0, 0.0721], ["C", 0.8333, 0.3333, 0.0721], ["C", 0.0, 0.6667, 0.0721], ["C", 0.0, 0.1667, 0.0721], ["Si", 0.1667, 0.5, 0.1155], ["Si", 0.3333, 0.8333, 0.1155], ["Si", 0.1667, 1.0, 0.1155], ["Si", 0.3333, 0.3333, 0.1155], ["Si", 0.5, 0.6667, 0.1155], ["Si", 0.5, 0.1667, 0.1155], ["Si", 0.6667, 0.5, 0.1155], ["Si", 0.8333, 0.8333, 0.1155], ["Si", 0.6667, 1.0, 0.1155], ["Si", 0.8333, 0.3333, 0.1155], ["Si", 0.0, 0.6667, 0.1155], ["Si", 0.0, 0.1667, 0.1155], ["C", 0.1667, 0.6667, 0.13], ["C", 0.3333, 0.0, 0.13], ["C", 0.1667, 0.1667, 0.13], ["C", 0.3333, 0.5, 0.13], ["C", 0.5, 0.8333, 0.13], ["C", 0.5, 0.3333, 0.13], ["C", 0.6667, 0.6667, 0.13], ["C", 0.8333, 0.0, 0.13], ["C", 0.6667, 0.1667, 0.13], ["C", 0.8333, 0.5, 0.13], ["C", 0.0, 0.8333, 0.13], ["C", 0.0, 0.3333, 0.13], ["Si", 0.1667, 0.6667, 0.1733], ["Si", 0.3333, 0.0, 0.1733], ["Si", 0.1667, 0.1667, 0.1733], ["Si", 0.3333, 0.5, 0.1733], ["Si", 0.5, 0.8333, 0.1733], ["Si", 0.5, 0.3333, 0.1733], ["Si", 0.6667, 0.6667, 0.1733], ["Si", 0.8333, 0.0, 0.1733], ["Si", 0.6667, 0.1667, 0.1733], ["Si", 0.8333, 0.5, 0.1733], ["Si", 0.0, 0.8333, 0.1733], ["Si", 0.0, 0.3333, 0.1733], ["C", 1.0, 0.5, 0.1876], ["C", 0.1667, 0.8333, 0.1876], ["C", 0.0, 0.0, 0.1876], ["C", 0.1667, 0.3333, 0.1876], ["C", 0.3333, 0.6667, 0.1876], ["C", 0.3333, 0.1667, 0.1876], ["C", 0.5, 0.5, 0.1876], ["C", 0.6667, 0.8333, 0.1876], ["C", 0.5, 1.0, 0.1876], ["C", 0.6667, 0.3333, 0.1876], ["C", 0.8333, 0.6667, 0.1876], ["C", 0.8333, 0.1667, 0.1876], ["Si", 1.0, 0.5, 0.2311], ["Si", 0.1667, 0.8333, 0.2311], ["Si", 0.0, 0.0, 0.2311], ["Si", 0.1667, 0.3333, 0.2311], ["Si", 0.3333, 0.6667, 0.2311], ["Si", 0.3333, 0.1667, 0.2311], ["Si", 0.5, 0.5, 0.2311], ["Si", 0.6667, 0.8333, 0.2311], ["Si", 0.5, 1.0, 0.2311], ["Si", 0.6667, 0.3333, 0.2311], ["Si", 0.8333, 0.6667, 0.2311], ["Si", 0.8333, 0.1667, 0.2311], ["C", 0.1667, 0.6667, 0.2455], ["C", 0.3333, 0.0, 0.2455], ["C", 0.1667, 0.1667, 0.2455], ["C", 0.3333, 0.5, 0.2455], ["C", 0.5, 0.8333, 0.2455], ["C", 0.5, 0.3333, 0.2455], ["C", 0.6667, 0.6667, 0.2455], ["C", 0.8333, 0.0, 0.2455], ["C", 0.6667, 0.1667, 0.2455], ["C", 0.8333, 0.5, 0.2455], ["C", 0.0, 0.8333, 0.2455], ["C", 0.0, 0.3333, 0.2455], ["H", 0.1667, 0.6667, 0.2701], ["H", 0.3333, 0.0, 0.2701], ["H", 0.1667, 0.1667, 0.2701], ["H", 0.3333, 0.5, 0.2701], ["H", 0.5, 0.8333, 0.2701], ["H", 0.5, 0.3333, 0.2701], ["H", 0.6667, 0.6667, 0.2701], ["H", 0.8333, 0.0, 0.2701], ["H", 0.6667, 0.1667, 0.2701], ["H", 0.8333, 0.5, 0.2701], ["H", 0.0, 0.8333, 0.2701], ["H", 0.0, 0.3333, 0.2701], ["Hf", 0.6525, 0.721, 0.6994], ["O", 0.9908, 0.5174, 0.9616], ["O", 0.8446, 0.8225, 0.72], ["O", 0.1309, 0.281, 0.7306], ["O", 0.3257, 0.4836, 0.7768], ["O", 0.5563, 0.7992, 0.7229], ["O", 0.3737, 0.2608, 0.7225], ["O", 0.8071, 0.6219, 0.8422], ["O", 0.3314, 0.1693, 0.9603], ["O", 0.6229, 0.9552, 0.9084], ["Hf", 0.5218, 0.3612, 0.9309], ["Ta", 0.9767, 0.2891, 0.8719], ["Hf", 0.4183, 0.4107, 0.8034], ["O", 0.2944, 0.9395, 0.8742], ["O", 0.5801, 0.3128, 0.8424], ["O", 0.6383, 0.601, 0.7876], ["O", 0.6191, 0.8382, 0.8167], ["O", 0.6454, 0.8248, 0.9628], ["O", 0.2176, 0.1891, 0.7842], ["Hf", 0.5384, 0.365, 0.6932], ["O", 0.0578, 0.4336, 0.7881], ["Ta", 0.0057, 0.8403, 0.6995], ["O", 0.8862, 0.409, 0.8512], ["O", 0.477, 0.6415, 0.9074], ["O", 0.7316, 0.1284, 0.7215], ["Hf", 0.5443, 0.9695, 0.7112], ["Hf", 0.6789, 0.1509, 0.9316], ["O", 0.0053, 0.437, 0.722], ["Hf", 0.1847, 0.1913, 0.6969], ["O", 0.8384, 0.6576, 0.9629], ["Hf", 0.4211, 0.0983, 0.8424], ["Ta", 0.165, 0.4482, 0.7515], ["O", 0.5763, 0.4697, 0.889], ["O", 0.3119, 0.669, 0.6672], ["O", 0.1639, 0.836, 0.9603], ["O", 0.7773, 0.4572, 0.911], ["O", 0.0368, 0.7087, 0.7205], ["O", 0.1666, 0.3369, 0.9635], ["O", 0.0348, 0.0112, 0.6682], ["Hf", 0.9718, 0.9373, 0.8853], ["O", 0.1469, 0.8125, 0.6681], ["O", 0.8172, 0.1633, 0.9628], ["Hf", 0.1445, 0.6294, 0.696], ["O", 0.0763, 0.6264, 0.9002], ["Hf", 0.8286, 0.307, 0.6974], ["Ta", 0.2301, 0.7394, 0.8733], ["O", 0.1454, 0.0074, 0.7233], ["O", 0.2641, 0.6248, 0.7313], ["O", 0.6771, 0.3324, 0.6654], ["O", 0.57, 0.0465, 0.8473], ["O", 0.5108, 0.3147, 0.7771], ["O", 0.3887, 0.7189, 0.861], ["O", 0.3464, 0.6693, 0.9643], ["O", 0.8674, 0.5501, 0.7814], ["Ta", 0.7244, 0.458, 0.8659], ["O", 0.7731, 0.8558, 0.863], ["O", 0.512, 0.4871, 0.9628], ["O", 0.0983, 0.9916, 0.8499], ["O", 0.516, 0.5648, 0.8384], ["O", 0.3394, 0.8129, 0.9157], ["O", 0.8461, 0.1844, 0.6651], ["O", 0.8222, 0.2429, 0.8983], ["Ta", 0.937, 0.6164, 0.931], ["O", 0.159, 0.0189, 0.9127], ["O", 0.8426, 0.6979, 0.668], ["O", 0.3463, 0.0422, 0.8023], ["O", 0.0092, 0.0231, 0.9628], ["Hf", 0.9821, 0.5311, 0.8127], ["O", 0.5035, 0.0034, 0.6681], ["O", 0.9889, 0.492, 0.6657], ["Hf", 0.3806, 0.472, 0.8744], ["O", 0.1667, 0.4413, 0.8762], ["O", 0.6015, 0.5369, 0.7232], ["Hf", 0.6879, 0.479, 0.758], ["Hf", 0.1464, 0.1849, 0.935], ["O", 0.2949, 0.3005, 0.8409], ["O", 0.9013, 0.9014, 0.8029], ["O", 0.1345, 0.6991, 0.835], ["Hf", 0.594, 0.8866, 0.8605], ["O", 0.9225, 0.7566, 0.9062], ["O", 0.1715, 0.3267, 0.6666], ["O", 0.4947, 0.9928, 0.961], ["O", 0.691, 0.359, 0.7223], ["Hf", 0.3116, 0.982, 0.9288], ["Ta", 0.4897, 0.7779, 0.9343], ["Hf", 0.3352, 0.1134, 0.7582], ["O", 0.6498, 0.3085, 0.9618], ["Hf", 0.0723, 0.0956, 0.8165], ["O", 0.0084, 0.1481, 0.8978], ["Ta", 0.7269, 0.748, 0.8185], ["O", 0.6699, 0.8471, 0.6647], ["O", 0.9619, 0.1828, 0.8368], ["O", 0.5266, 0.5205, 0.667], ["O", 0.3526, 0.2026, 0.6667], ["O", 0.3309, 0.3256, 0.9106], ["O", 0.5011, 0.1657, 0.9131], ["O", 0.4157, 0.0063, 0.7375]]}, "structure_after_r2scan": {"lattice_angstrom": [[9.228, 5.328, 0.0], [-9.228, 5.328, 0.0], [0.0, 0.0, 43.586]], "sites_fractional": [["Si", 0.9981, 0.4998, 0.6274], ["Si", 0.1647, 0.8324, 0.6295], ["Si", 0.0057, 0.0044, 0.629], ["Si", 0.168, 0.3363, 0.6289], ["Si", 0.3309, 0.6697, 0.6299], ["Si", 0.3364, 0.1737, 0.6288], ["Si", 0.5047, 0.5079, 0.6286], ["Si", 0.6678, 0.8388, 0.6279], ["Si", 0.5017, 0.0024, 0.6306], ["Si", 0.6698, 0.3348, 0.6271], ["Si", 0.8355, 0.6739, 0.6294], ["Si", 0.8367, 0.1708, 0.6283], ["C", 0.1654, 0.668, 0.6142], ["C", 0.3336, 0.0026, 0.6165], ["C", 0.1693, 0.1702, 0.6142], ["C", 0.3356, 0.5042, 0.6154], ["C", 0.4988, 0.8358, 0.6149], ["C", 0.5034, 0.3384, 0.6145], ["C", 0.6693, 0.6717, 0.6142], ["C", 0.8378, 0.0038, 0.6149], ["C", 0.6673, 0.1672, 0.6142], ["C", 0.8335, 0.5047, 0.6144], ["C", 0.0021, 0.837, 0.6145], ["C", 0.0025, 0.3363, 0.6136], ["Si", 0.1665, 0.6669, 0.571], ["Si", 0.3332, 0.0001, 0.5718], ["Si", 0.1668, 0.1669, 0.571], ["Si", 0.3337, 0.501, 0.5715], ["Si", 0.4992, 0.8336, 0.5714], ["Si", 0.5004, 0.3342, 0.571], ["Si", 0.6672, 0.6673, 0.571], ["Si", 0.8346, 0.0008, 0.5712], ["Si", 0.6664, 0.166, 0.571], ["Si", 0.8333, 0.5012, 0.571], ["Si", 0.0003, 0.8339, 0.5711], ["Si", 0.0007, 0.3337, 0.5708], ["C", 0.1667, 0.5, 0.5567], ["C", 0.3333, 0.8333, 0.5567], ["C", 0.1667, 1.0, 0.5567], ["C", 0.3333, 0.3333, 0.5567], ["C", 0.5, 0.6667, 0.5567], ["C", 0.5, 0.1667, 0.5567], ["C", 0.6667, 0.5, 0.5567], ["C", 0.8333, 0.8333, 0.5567], ["C", 0.6667, 1.0, 0.5567], ["C", 0.8333, 0.3333, 0.5567], ["C", 0.0, 0.6667, 0.5567], ["C", 0.0, 0.1667, 0.5567], ["Si", 0.1667, 0.5, 0.5132], ["Si", 0.3333, 0.8333, 0.5132], ["Si", 0.1667, 1.0, 0.5132], ["Si", 0.3333, 0.3333, 0.5132], ["Si", 0.5, 0.6667, 0.5132], ["Si", 0.5, 0.1667, 0.5132], ["Si", 0.6667, 0.5, 0.5132], ["Si", 0.8333, 0.8333, 0.5132], ["Si", 0.6667, 1.0, 0.5132], ["Si", 0.8333, 0.3333, 0.5132], ["Si", 0.0, 0.6667, 0.5132], ["Si", 0.0, 0.1667, 0.5132], ["C", 0.1667, 0.6667, 0.4987], ["C", 0.3333, 0.0, 0.4987], ["C", 0.1667, 0.1667, 0.4987], ["C", 0.3333, 0.5, 0.4987], ["C", 0.5, 0.8333, 0.4987], ["C", 0.5, 0.3333, 0.4987], ["C", 0.6667, 0.6667, 0.4987], ["C", 0.8333, 0.0, 0.4987], ["C", 0.6667, 0.1667, 0.4987], ["C", 0.8333, 0.5, 0.4987], ["C", 0.0, 0.8333, 0.4987], ["C", 0.0, 0.3333, 0.4987], ["Si", 0.1667, 0.6667, 0.4554], ["Si", 0.3333, 0.0, 0.4554], ["Si", 0.1667, 0.1667, 0.4554], ["Si", 0.3333, 0.5, 0.4554], ["Si", 0.5, 0.8333, 0.4554], ["Si", 0.5, 0.3333, 0.4554], ["Si", 0.6667, 0.6667, 0.4554], ["Si", 0.8333, 0.0, 0.4554], ["Si", 0.6667, 0.1667, 0.4554], ["Si", 0.8333, 0.5, 0.4554], ["Si", 0.0, 0.8333, 0.4554], ["Si", 0.0, 0.3333, 0.4554], ["C", 1.0, 0.5, 0.4411], ["C", 0.1667, 0.8333, 0.4411], ["C", 0.0, 0.0, 0.4411], ["C", 0.1667, 0.3333, 0.4411], ["C", 0.3333, 0.6667, 0.4411], ["C", 0.3333, 0.1667, 0.4411], ["C", 0.5, 0.5, 0.4411], ["C", 0.6667, 0.8333, 0.4411], ["C", 0.5, 1.0, 0.4411], ["C", 0.6667, 0.3333, 0.4411], ["C", 0.8333, 0.6667, 0.4411], ["C", 0.8333, 0.1667, 0.4411], ["Si", 1.0, 0.5, 0.3977], ["Si", 0.1667, 0.8333, 0.3977], ["Si", 0.0, 0.0, 0.3977], ["Si", 0.1667, 0.3333, 0.3977], ["Si", 0.3333, 0.6667, 0.3977], ["Si", 0.3333, 0.1667, 0.3977], ["Si", 0.5, 0.5, 0.3977], ["Si", 0.6667, 0.8333, 0.3977], ["Si", 0.5, 1.0, 0.3977], ["Si", 0.6667, 0.3333, 0.3977], ["Si", 0.8333, 0.6667, 0.3977], ["Si", 0.8333, 0.1667, 0.3977], ["C", 0.1667, 0.6667, 0.3832], ["C", 0.3333, 0.0, 0.3832], ["C", 0.1667, 0.1667, 0.3832], ["C", 0.3333, 0.5, 0.3832], ["C", 0.5, 0.8333, 0.3832], ["C", 0.5, 0.3333, 0.3832], ["C", 0.6667, 0.6667, 0.3832], ["C", 0.8333, 0.0, 0.3832], ["C", 0.6667, 0.1667, 0.3832], ["C", 0.8333, 0.5, 0.3832], ["C", 0.0, 0.8333, 0.3832], ["C", 0.0, 0.3333, 0.3832], ["H", 0.1667, 0.6667, 0.3586], ["H", 0.3333, 0.0, 0.3586], ["H", 0.1667, 0.1667, 0.3586], ["H", 0.3333, 0.5, 0.3586], ["H", 0.5, 0.8333, 0.3586], ["H", 0.5, 0.3333, 0.3586], ["H", 0.6667, 0.6667, 0.3586], ["H", 0.8333, 0.0, 0.3586], ["H", 0.6667, 0.1667, 0.3586], ["H", 0.8333, 0.5, 0.3586], ["H", 0.0, 0.8333, 0.3586], ["H", 0.0, 0.3333, 0.3586], ["Si", 0.9958, 0.497, 0.9996], ["Si", 0.1629, 0.8294, 0.9991], ["Si", 0.9987, 0.0004, 0.9997], ["Si", 0.1643, 0.3318, 0.0006], ["Si", 0.3317, 0.6609, 0.0013], ["Si", 0.332, 0.1633, 0.9996], ["Si", 0.5002, 0.4952, 0.9998], ["Si", 0.6645, 0.8296, 0.0005], ["Si", 0.4972, 0.9925, 0.9999], ["Si", 0.6606, 0.3231, 0.0001], ["Si", 0.8305, 0.6612, 0.0007], ["Si", 0.8309, 0.1635, 0.9991], ["C", 0.1641, 0.6633, 0.0137], ["C", 0.3315, 0.9959, 0.0133], ["C", 0.1666, 0.1649, 0.0144], ["C", 0.3331, 0.4959, 0.0145], ["C", 0.4979, 0.8293, 0.015], ["C", 0.4978, 0.3284, 0.0145], ["C", 0.6652, 0.6637, 0.0141], ["C", 0.8311, 0.9975, 0.0139], ["C", 0.6636, 0.1597, 0.0143], ["C", 0.8283, 0.4933, 0.0144], ["C", 0.9978, 0.8315, 0.0136], ["C", 0.9965, 0.3309, 0.014], ["Si", 0.166, 0.666, 0.0574], ["Si", 0.333, 0.9993, 0.0573], ["Si", 0.167, 0.1664, 0.0576], ["Si", 0.3334, 0.499, 0.0578], ["Si", 0.4997, 0.8329, 0.058], ["Si", 0.4993, 0.3324, 0.0577], ["Si", 0.6663, 0.6661, 0.0576], ["Si", 0.8328, 0.9997, 0.0575], ["Si", 0.6661, 0.1652, 0.0577], ["Si", 0.8321, 0.4983, 0.0577], ["Si", 0.9998, 0.8332, 0.0573], ["Si", 0.9988, 0.3327, 0.0575], ["C", 0.1667, 0.5, 0.0721], ["C", 0.3333, 0.8333, 0.0721], ["C", 0.1667, 1.0, 0.0721], ["C", 0.3333, 0.3333, 0.0721], ["C", 0.5, 0.6667, 0.0721], ["C", 0.5, 0.1667, 0.0721], ["C", 0.6667, 0.5, 0.0721], ["C", 0.8333, 0.8333, 0.0721], ["C", 0.6667, 1.0, 0.0721], ["C", 0.8333, 0.3333, 0.0721], ["C", 0.0, 0.6667, 0.0721], ["C", 0.0, 0.1667, 0.0721], ["Si", 0.1667, 0.5, 0.1155], ["Si", 0.3333, 0.8333, 0.1155], ["Si", 0.1667, 1.0, 0.1155], ["Si", 0.3333, 0.3333, 0.1155], ["Si", 0.5, 0.6667, 0.1155], ["Si", 0.5, 0.1667, 0.1155], ["Si", 0.6667, 0.5, 0.1155], ["Si", 0.8333, 0.8333, 0.1155], ["Si", 0.6667, 1.0, 0.1155], ["Si", 0.8333, 0.3333, 0.1155], ["Si", 0.0, 0.6667, 0.1155], ["Si", 0.0, 0.1667, 0.1155], ["C", 0.1667, 0.6667, 0.13], ["C", 0.3333, 0.0, 0.13], ["C", 0.1667, 0.1667, 0.13], ["C", 0.3333, 0.5, 0.13], ["C", 0.5, 0.8333, 0.13], ["C", 0.5, 0.3333, 0.13], ["C", 0.6667, 0.6667, 0.13], ["C", 0.8333, 0.0, 0.13], ["C", 0.6667, 0.1667, 0.13], ["C", 0.8333, 0.5, 0.13], ["C", 0.0, 0.8333, 0.13], ["C", 0.0, 0.3333, 0.13], ["Si", 0.1667, 0.6667, 0.1733], ["Si", 0.3333, 0.0, 0.1733], ["Si", 0.1667, 0.1667, 0.1733], ["Si", 0.3333, 0.5, 0.1733], ["Si", 0.5, 0.8333, 0.1733], ["Si", 0.5, 0.3333, 0.1733], ["Si", 0.6667, 0.6667, 0.1733], ["Si", 0.8333, 0.0, 0.1733], ["Si", 0.6667, 0.1667, 0.1733], ["Si", 0.8333, 0.5, 0.1733], ["Si", 0.0, 0.8333, 0.1733], ["Si", 0.0, 0.3333, 0.1733], ["C", 1.0, 0.5, 0.1876], ["C", 0.1667, 0.8333, 0.1876], ["C", 0.0, 0.0, 0.1876], ["C", 0.1667, 0.3333, 0.1876], ["C", 0.3333, 0.6667, 0.1876], ["C", 0.3333, 0.1667, 0.1876], ["C", 0.5, 0.5, 0.1876], ["C", 0.6667, 0.8333, 0.1876], ["C", 0.5, 1.0, 0.1876], ["C", 0.6667, 0.3333, 0.1876], ["C", 0.8333, 0.6667, 0.1876], ["C", 0.8333, 0.1667, 0.1876], ["Si", 1.0, 0.5, 0.2311], ["Si", 0.1667, 0.8333, 0.2311], ["Si", 0.0, 0.0, 0.2311], ["Si", 0.1667, 0.3333, 0.2311], ["Si", 0.3333, 0.6667, 0.2311], ["Si", 0.3333, 0.1667, 0.2311], ["Si", 0.5, 0.5, 0.2311], ["Si", 0.6667, 0.8333, 0.2311], ["Si", 0.5, 1.0, 0.2311], ["Si", 0.6667, 0.3333, 0.2311], ["Si", 0.8333, 0.6667, 0.2311], ["Si", 0.8333, 0.1667, 0.2311], ["C", 0.1667, 0.6667, 0.2455], ["C", 0.3333, 0.0, 0.2455], ["C", 0.1667, 0.1667, 0.2455], ["C", 0.3333, 0.5, 0.2455], ["C", 0.5, 0.8333, 0.2455], ["C", 0.5, 0.3333, 0.2455], ["C", 0.6667, 0.6667, 0.2455], ["C", 0.8333, 0.0, 0.2455], ["C", 0.6667, 0.1667, 0.2455], ["C", 0.8333, 0.5, 0.2455], ["C", 0.0, 0.8333, 0.2455], ["C", 0.0, 0.3333, 0.2455], ["H", 0.1667, 0.6667, 0.2701], ["H", 0.3333, 0.0, 0.2701], ["H", 0.1667, 0.1667, 0.2701], ["H", 0.3333, 0.5, 0.2701], ["H", 0.5, 0.8333, 0.2701], ["H", 0.5, 0.3333, 0.2701], ["H", 0.6667, 0.6667, 0.2701], ["H", 0.8333, 0.0, 0.2701], ["H", 0.6667, 0.1667, 0.2701], ["H", 0.8333, 0.5, 0.2701], ["H", 0.0, 0.8333, 0.2701], ["H", 0.0, 0.3333, 0.2701], ["Hf", 0.6433, 0.7161, 0.6998], ["O", 0.9835, 0.5047, 0.962], ["O", 0.8381, 0.8223, 0.7188], ["O", 0.1183, 0.2786, 0.7304], ["O", 0.3119, 0.4835, 0.7771], ["O", 0.5478, 0.7944, 0.7233], ["O", 0.3626, 0.2614, 0.7223], ["O", 0.762, 0.506, 0.8422], ["O", 0.3392, 0.1615, 0.9611], ["O", 0.6101, 0.9394, 0.9057], ["Hf", 0.4982, 0.3386, 0.9329], ["Ta", 0.9347, 0.2292, 0.8659], ["Hf", 0.3937, 0.3925, 0.8012], ["O", 0.2106, 0.8934, 0.8828], ["O", 0.5233, 0.1952, 0.8458], ["O", 0.6078, 0.565, 0.7919], ["O", 0.6316, 0.8389, 0.823], ["O", 0.6491, 0.824, 0.9627], ["O", 0.2038, 0.1921, 0.7824], ["Hf", 0.5304, 0.3601, 0.693], ["O", 0.0416, 0.4404, 0.7865], ["Ta", 0.9969, 0.8357, 0.6982], ["O", 0.8797, 0.3411, 0.8409], ["O", 0.4984, 0.6538, 0.9053], ["O", 0.7257, 0.1214, 0.7209], ["Hf", 0.537, 0.9649, 0.7112], ["Hf", 0.6649, 0.1357, 0.9313], ["O", 0.9941, 0.4349, 0.7212], ["Hf", 0.1752, 0.1912, 0.6966], ["O", 0.8315, 0.6477, 0.9633], ["Hf", 0.3277, 0.0142, 0.8419], ["Ta", 0.1492, 0.4458, 0.7514], ["O", 0.532, 0.3977, 0.8848], ["O", 0.3096, 0.6684, 0.6671], ["O", 0.1638, 0.8329, 0.9614], ["O", 0.7415, 0.4358, 0.9137], ["O", 0.0354, 0.7112, 0.7199], ["O", 0.1553, 0.3323, 0.9636], ["O", 0.0311, 0.0086, 0.6676], ["Hf", 0.9851, 0.9183, 0.8848], ["O", 0.1446, 0.8115, 0.6676], ["O", 0.8192, 0.163, 0.9609], ["Hf", 0.1388, 0.6275, 0.6951], ["O", 0.0448, 0.5746, 0.9005], ["Hf", 0.818, 0.3016, 0.6971], ["Ta", 0.2018, 0.7055, 0.8764], ["O", 0.1364, 0.007, 0.7231], ["O", 0.2551, 0.6197, 0.7306], ["O", 0.6733, 0.3333, 0.6654], ["O", 0.4031, 0.8744, 0.8513], ["O", 0.4869, 0.2898, 0.7777], ["O", 0.3143, 0.616, 0.8662], ["O", 0.3466, 0.662, 0.9639], ["O", 0.8509, 0.5427, 0.7795], ["Ta", 0.6694, 0.3482, 0.8691], ["O", 0.7883, 0.7962, 0.8636], ["O", 0.5115, 0.4847, 0.9626], ["O", 0.1251, 0.0067, 0.8484], ["O", 0.517, 0.5891, 0.8451], ["O", 0.3306, 0.7981, 0.9149], ["O", 0.8425, 0.1835, 0.6651], ["O", 0.7625, 0.2294, 0.8891], ["Ta", 0.9125, 0.5863, 0.9317], ["O", 0.1528, 0.0404, 0.9149], ["O", 0.8434, 0.6958, 0.6674], ["O", 0.2568, 0.997, 0.7996], ["O", 0.0037, 0.0249, 0.9629], ["Hf", 0.9498, 0.5176, 0.8142], ["O", 0.5036, 0.0047, 0.6681], ["O", 0.9849, 0.4898, 0.6652], ["Hf", 0.3538, 0.4401, 0.8763], ["O", 0.1154, 0.3529, 0.8802], ["O", 0.6018, 0.5334, 0.7237], ["Hf", 0.6673, 0.458, 0.7589], ["Hf", 0.0959, 0.1811, 0.9323], ["O", 0.3023, 0.3056, 0.8411], ["O", 0.889, 0.8439, 0.8021], ["O", 0.103, 0.681, 0.8385], ["Hf", 0.5288, 0.7884, 0.8643], ["O", 0.944, 0.7518, 0.9095], ["O", 0.1678, 0.3266, 0.6662], ["O", 0.4968, 0.9791, 0.9605], ["O", 0.6709, 0.3397, 0.7229], ["Hf", 0.2895, 0.9689, 0.9285], ["Ta", 0.4923, 0.7766, 0.9352], ["Hf", 0.3136, 0.1015, 0.7557], ["O", 0.6393, 0.2921, 0.9624], ["Hf", 0.0573, 0.043, 0.8095], ["O", 0.9352, 0.0833, 0.8977], ["Ta", 0.7102, 0.7179, 0.8232], ["O", 0.6672, 0.8413, 0.6648], ["O", 0.9567, 0.128, 0.8331], ["O", 0.5237, 0.5184, 0.667], ["O", 0.347, 0.2011, 0.6667], ["O", 0.3085, 0.324, 0.9156], ["O", 0.4867, 0.1451, 0.9134], ["O", 0.4111, 0.0066, 0.7377]]}, "definitions": "The barrier for holes is the channel's valence edge less the insulator's, and that for electrons is the insulator's conduction edge less the channel's. By our own rule, the glass's valence edge passes over one filled level for every 20 anions, which in oxides usually puts it 0.2 to 0.7 eV under the highest, and with nitrogen can put it further. Its conduction edge passes over up to as many empty levels that are spread over fewer than ten atoms.", "run_times": ["r²SCAN and HSE06 on the channel's crystal (8 atoms): 8 s on 16 vCPUs (Intel Xeon).", "melt, quench and vibrations of the glass with PET-MAD, 6 runs (104 atoms): 1,465 to 3,469 s each on 4 vCPUs (AMD EPYC, Intel Xeon).", "r²SCAN relaxation of the glass in the DFT code, 6 runs (104 atoms): 164 to 480 s each on 16 vCPUs (AMD EPYC).", "levels of the glass in the DFT code, once with HSE06 and twice with dielectric-dependent PBE0, 6 runs (104 atoms): 425 to 805 s each on 16 vCPUs (AMD EPYC, Intel Xeon).", "melt and quench of the insulator on the channel with PET-MAD, 10 runs (265 atoms): 1,236 to 1,902 s each on 16 vCPUs (AMD EPYC).", "r²SCAN relaxation of the stack in the DFT code, 10 runs (361 atoms): 181 to 518 s each on 16 vCPUs (AMD EPYC)."]}